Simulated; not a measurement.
{"formula": "ZnZr(SO4)3", "space_group": "R3c", "property": "Bader charges", "method": {"name": "r²SCAN, with Bader's analysis of the density", "program": "our DFT code", "known_error": "In our tests on over 100 crystals, our DFT code's and VASP's mean charges of an element differed by 0.01 e in the median, and by about 0.3 e at most, in perchlorates, where our DFT code's match a calculation with all the electrons."}, "notes": ["A Bader charge is not an oxidation state: in a salt it's usually smaller, and in an alloy it also counts how the atoms share the space.", "Our own script averages the atoms' charges, and gives any maximum of the density on a bond between two like atoms of a non-metal or metalloid to those atoms.", "The remaining notes are on the crystal's structure and ground state.", "The gap in r²SCAN is typically 20 to 30% too narrow, by our tests."], "values": {"mean_charges_e": {"Zn": 1.56, "Zr": 2.82, "S": 4.15, "O": -1.4}, "mean_basin_volumes_Å3": {"Zn": 8.3, "Zr": 10.2, "S": 3.5, "O": 16.3}}, "structure": {"cell": {"a": 8.74, "c": 22.583}, "sites": [["Zn", "6a", 0, 0, 0.0005], ["Zr", "6a", 0, 0, 0.2105], ["S", "18b", 0.0121, 0.2945, 0.1021], ["O", "18b", 0.0285, 0.2083, 0.7615], ["O", "18b", 0.0384, 0.2132, 0.0501], ["O", "18b", 0.1534, 0.4644, 0.8222], ["O", "18b", 0.1598, 0.4693, 0.112]], "relaxed_in": "r²SCAN", "starting_structure": "a calculated one from the Materials Project"}, "ground_state": {"method": "r²SCAN", "program": "our DFT code", "energy_above_hull_meV_per_atom": 0, "magnetic_order": "none"}, "notes_on_the_results": {"notes": ["The basins leave out 10% of the cell, where the density is under 0.001 electrons per bohr³."]}, "run_times": {"this_property": ["Our DFT code, r²SCAN single point with Bader charges (34 atoms, 108 k-points): 26 s on 16 vCPUs (AMD EPYC)."]}}